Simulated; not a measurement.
{"formula": "RbMgHgBr5", "space_group": "C2/c", "property": "orbital make-up of the electronic states", "method": {"name": "r²SCAN+rVV10, with Löwdin's projections of the states", "program": "our DFT code", "known_error": "In our tests on 61 crystals, our DFT code and VASP agreed within 0.05 eV on a centre and 1 point on a share nine times in ten, but another choice of orbitals often changes a share by 10 to 60% of itself, and typically moves a centre by 0.1 eV, or by 0.3 for an early metal's d and 0.7 for a metal's p."}, "notes": ["Our DFT code projects the states on free atoms' orbitals, made orthogonal by Löwdin's method, and our own script averages over energy, so counts and shares are approximate.", "A shell's centre is the mean energy of the middle 80% of its filled states, over all its element's atoms, and its marks are the means around their 10% and 90% points. Its count includes its share of the bonds, so a formally empty shell has one too.", "Energies are from the valence-band top, and states are counted down to −17 eV. A shell may have gaps between its marks, so its centre is a mean and needn't be a level. Weight in a distant band can pull a mark far out, and the centre too.", "The shares of the highest filled and the lowest empty state are means over any states that are degenerate with them. Those within 0.3 eV can differ, since a flatter band nearby can outweigh that state.", "These states are calculated without spin–orbit coupling, which would split Br 4p, Hg 5d and Rb 4p.", "The remaining notes are on the crystal's structure and ground state.", "The gap of a halide in r²SCAN+rVV10 is typically 25 to 35% too narrow, by our tests."], "caution": "Some of these results are doubtful; see the notes after them.", "values": {"filled_shells": {"Rb 4p": {"electrons_per_atom": 6.0, "centre_eV": -9.07, "lower_mark_eV": -9.1, "upper_mark_eV": -9.0}, "Hg 5d": {"electrons_per_atom": 10.0, "centre_eV": -5.51, "lower_mark_eV": -5.7, "upper_mark_eV": -4.0}, "Br 4p": {"electrons_per_atom": 5.7, "centre_eV": -1.31, "lower_mark_eV": -3.3, "upper_mark_eV": -0.3}}, "shares_within_0.3_eV_of_the_valence_band_top_percent": {"Br 4p": 95, "Hg 5d": 4, "the rest": 2}, "shares_within_0.3_eV_of_the_conduction_band_bottom_percent": {"Br 4p": 30, "the rest": 69}, "shares_of_the_highest_filled_state_percent": {"Br 4p": 94, "Hg 5d": 5, "the rest": 1}, "shares_of_the_lowest_empty_state_percent": {"Br 4p": 26, "the rest": 74}}, "structure": {"cell": {"a": 9.087, "b": 12.283, "c": 9.829, "beta": 109.9}, "sites": [["Rb", "4e", 0, 0.3479, 0.25], ["Mg", "4a", 0, 0, 0], ["Hg", "4e", 0, 0.6815, 0.25], ["Br", "4e", 0, 0.0686, 0.25], ["Br", "8f", 0.1159, 0.1979, 0.5901], ["Br", "8f", 0.1965, 0.4337, 0.9635]], "relaxed_in": "r²SCAN+rVV10", "starting_structure": "a calculated one from the Alexandria database"}, "ground_state": {"method": "r²SCAN+rVV10", "program": "our DFT code", "energy_above_hull_meV_per_atom": 48, "magnetic_order": "none"}, "notes_on_the_results": {"notes": ["The highest energy at which Rb 4p holds most of the states is −9.02 eV, and the next band begins 3.25 eV above that.", "The rest of the states lies in shells that aren't named, such as most elements' outer s, or in no orbital, as between the atoms. At the conduction-band bottom it is so large that the named shells are a poor description. Most metals' empty p shells aren't projected on, so their neighbours' counts and shares take in part of that weight."]}, "run_times": {"this_property": ["Our DFT code, r²SCAN+rVV10 single point with density of states (16 atoms, 48 k-points, 384-point k-mesh for the density of states): 44 s on 16 vCPUs (Intel Xeon)."]}}